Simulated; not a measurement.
{"formula": "C4H4CuIN2S", "space_group": "P-1", "property": "refractive index and optical absorption", "method": {"name": "r²SCAN+rVV10 by independent particles, moved to HSE06's gap, without excitons, local fields, phonons or spin–orbit coupling", "program": "dft", "known_error": "In our tests on 54 crystals with direct gaps over 1.2 eV, it missed the refractive index measured below the gap by 3% on average, while Abbe numbers were about a quarter too high, and absorption near the edge was often only half the measured."}, "notes": ["The onsets share the error of HSE06's gap. In our tests on 80 compounds of Cu or Ag, HSE06 missed the measured gap by 0.35 eV on average, and was usually too narrow.", "Coordinates of k are in the reciprocal axes of the conventional cell.", "The remaining notes are on the crystal's structure and ground state.", "r²SCAN binds monovalent Cu in halides too weakly against divalent Cu and the metal, by 0.3 to 0.5 eV for each Cu atom in our tests against measurement. So it makes the real CuCl, CuBr and CuI unstable, and halides with less Cu too stable.", "r²SCAN+rVV10 puts Cu's and Ag's filled d levels too high, so such a compound's gap is typically 0.6 to 1.1 eV too narrow, and can close."], "caution": "Some of these results are doubtful; see the notes after them.", "structure": {"cell": {"a": 7.134, "b": 7.879, "c": 13.991, "alpha": 75.2, "beta": 81.59, "gamma": 64.33}, "sites": [["Cu", "2i", 0.1519, 0.1822, 0.2514], ["Cu", "2i", 0.1631, 0.5201, 0.7098], ["C", "2i", 0.0476, 0.2295, 0.4752], ["C", "2i", 0.0774, 0.7257, 0.3608], ["C", "2i", 0.1941, 0.0666, 0.0655], ["C", "2i", 0.2448, 0.5596, 0.3978], ["C", "2i", 0.2563, 0.5063, 0.5001], ["C", "2i", 0.2657, 0.9561, 0.9937], ["C", "2i", 0.4337, 0.7822, 0.0161], ["C", "2i", 0.4551, 0.845, 0.1716], ["N", "2i", 0.0619, 0.1767, 0.5761], ["N", "2i", 0.117, 0.6058, 0.5628], ["N", "2i", 0.2819, 0.0139, 0.1523], ["N", "2i", 0.4764, 0.2674, 0.8973], ["H", "2i", 0.0477, 0.7855, 0.2829], ["H", "2i", 0.0602, 0.2046, 0.0529], ["H", "2i", 0.1806, 0.0488, 0.6054], ["H", "2i", 0.1922, 1.0044, 0.9236], ["H", "2i", 0.3593, 0.4736, 0.3498], ["H", "2i", 0.3841, 0.3755, 0.5341], ["H", "2i", 0.3515, 0.397, 0.8788], ["H", "2i", 0.5041, 0.6822, 0.9671], ["S", "2i", 0.2363, 0.0862, 0.407], ["S", "2i", 0.4172, 0.2212, 0.7241], ["I", "2i", 0.1163, 0.5256, 0.1421], ["I", "2i", 0.2659, 0.7653, 0.7631]], "relaxed_in": "r²SCAN+rVV10", "starting_structure": "a measured one from the Crystallography Open Database"}, "values": {"refractive_index_at_long_wavelengths": 2.1, "electronic_permittivity": 4.43, "refractive_index_at_589_nm": 2.36, "refractive_index_at_589_nm_by_polarisation": {"at 32° from a": 2.15, "at 58° from a": 2.38, "at 6° from c": 2.55}, "birefringence_at_long_wavelengths": 0.347, "birefringence_at_589_nm": 0.399, "abbe_number": null, "onset_of_direct_absorption_at_1_per_μm_eV": 2.13, "onset_above_band_gap_eV": 0.21, "onset_of_direct_absorption_at_10_per_μm_eV": 2.68, "direct_absorption_at_589_nm_per_μm": 0.47, "efficiency_of_an_ideal_solar_cell_0.5_μm_thick_by_direct_absorption_percent": 18.7}, "ground_state": {"method": "r²SCAN+rVV10", "program": "dft", "energy_above_hull_meV_per_atom": 225, "magnetic_order": "none"}, "notes_on_the_results": {"notes": ["Every transition is moved up by 1.03 eV, which makes the least direct gap 1.94 eV, as in HSE06. That is also its band gap, to within 0.02 eV.", "The transition across r²SCAN+rVV10's least direct gap, at the zone-boundary point k = (0, 0.5, 0), is forbidden or nearly so: its Kane energy 2|p|²/m is under 0.01 eV. No transition at that point up to 3.0 eV higher has a mean Kane energy of 1 eV.", "Some polarisation reaches 1 per μm at 1.99 eV, and at 2.17 eV all of them do, a spread of 0.18 eV. The first polarisation lies at 38° from c and the last at 34° from a, 27° apart. In between, the strongest absorption falls back to 0.62 per μm, at 2.10 eV.", "Up to 9 eV, the mean ε₂, smoothed by 0.1 eV, has peaks of 2.7 at 3.6 eV, 3.6 at 5.4 eV, 3.6 at 6.6 eV and 4.9 at 8.5 eV.", "Light of 589 nm lies above the direct gap, so the index there is the real part of a complex one, which we haven't tested and which can change fast with the wavelength. The mean index rises by 0.2174 from 656 to 486 nm, for an Abbe number of 6.3, which doesn't count, since the crystal absorbs at or near those wavelengths.", "Sunlight (AM1.5G) offers 16.5 mA/cm² above the band gap of 1.92 eV, of which a film 500 nm thick on a mirror, with no reflection at its front, absorbs 12.6. With only the radiative loss of a perfect absorber with that gap, a film's efficiency would be 18.7%. That is as uncertain as the absorption near the edge.", "The shift exceeds the gap that it corrects, so the strength of the absorption near the edge is uncertain. Local fields would lower the index and the absorption most for light polarised perpendicular to its chains. If p, d or f levels of I form a band edge, spin–orbit coupling mixes them, which can brighten a weak or forbidden transition, though not one that parity forbids, and can shrink the spread between polarisations.", "Spin–orbit coupling, which is left out, narrows the least direct gap by 0.06 eV, and may move the onsets by as much."]}, "run_times": {"this_property": ["HSE06 single point with band energies (52 atoms, 18 k-points, bands at 6 k-points): 42 s on 32 vCPUs (AMD EPYC).", "r²SCAN+rVV10 single point with independent-particle optics (52 atoms, 60 k-points, 293 bands, k·p interpolation between the k-points): 99 s on 16 vCPUs (AMD EPYC).", "r²SCAN+rVV10 single point with independent-particle optics (52 atoms, 60 k-points, 1 k-point for the optics, 66 empty bands): 65 s on 16 vCPUs (AMD EPYC).", "Together these used 66 vCPU-minutes."]}}